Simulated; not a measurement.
{"formula": "Rb2IrCl4F2", "space_group": "C2/m", "property": "a calculation that gave no result", "of": {"calculation": "magnetocrystalline anisotropy", "settings": {"functional": "r2SCAN", "self-consistent": false}}, "method": {"name": "magnetocrystalline anisotropy, for the crystal as relaxed in r²SCAN+rVV10", "program": "dft"}, "notes": ["The remaining notes are on the crystal's structure and ground state.", "Without a U, the gap in r²SCAN+rVV10 of a compound with moments on an open d shell can be several times too narrow.", "The magnetic orders were compared without spin–orbit coupling, which is strong on Ir, and can change which is lowest.", "r²SCAN+rVV10 can choose the wrong magnetic order, or give one to a crystal that really has none."], "caution": "The crystal's structure or ground state is in some doubt; see the notes after the results.", "structure": {"cell": {"a": 11.464, "b": 6.818, "c": 6.922, "beta": 126.6}, "sites": [["Rb", "4i", 0.2494, 0, 0.7071], ["Ir", "2a", 0, 0, 0], ["Cl", "8j", 0.0278, 0.2406, 0.7915], ["F", "4i", 0.2075, 0, 0.2549]], "relaxed_in": "r²SCAN+rVV10", "starting_structure": "a calculated one from the Alexandria database"}, "ground_state": {"method": "r²SCAN+rVV10", "program": "dft", "energy_above_hull_meV_per_atom": 28, "magnetic_order": "ferromagnetic", "kind_of_order_is_decided_in_this_method": false}, "notes_on_the_results": {"notes": ["The anisotropy is not settled, since second variation couldn't be solved, and self-consistent runs alone aren't made for an order of so low a symmetry. The finest k-mesh has 64 points, with a smearing of 0.05 eV.", "The remaining notes are on the crystal's structure and ground state.", "The magnetic order is undecided, since the lowest states are too close to rank with confidence.", "The gap depends on the order: in r²SCAN+rVV10 and on the same k-points, another state, with opposed spins and no net moment, has a gap that is 0.12 eV wider."]}, "run_times": {"this_calculation": ["r²SCAN single point with force-theorem magnetic anisotropy, stopped by an error (9 atoms, 4×4×4 k-mesh, spin-polarised): 23 s on 16 vCPUs (Intel Xeon).", "r²SCAN single point (9 atoms, 4×4×4 k-mesh, spin-polarised): 54 s on 4 vCPUs (Intel Xeon).", "pymatgen, Ewald sums of magnetic dipoles: 2 s on 4 vCPUs (Intel Xeon).", "Together these used 9.9 vCPU-minutes."]}}